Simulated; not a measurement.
{"material": "F-43m ScNiSb(110) on Pnma GeSe(001)", "family": "junctions of semiconductors and insulators", "design": {"substrate": "GeSe", "film": "ScNiSb", "fit": 1}, "method": "One abrupt interface between two stoichiometric slabs in vacuum, at 0 K, with the film strained to the substrate. Indices are on the axes of each space group's standard setting. Each crystal was relaxed beforehand in r²SCAN+rVV10 in VASP. The learned potential PET-MAD ranked its faces and endings, and with D3 chose the arrangement, and but for magnetic metals and some other magnets set the film's thinning and inner displacements and each slab's far face, which DFT holds as they are. r²SCAN+rVV10 in our DFT code (PAW, 480 eV, dipole correction) relaxed up to 6 Å on each side of the interface, and the same atoms of each slab alone, for up to three pairs of endings. The values are those of the pair with the highest work of separation less the cost of its two cuts, which is the potential's less what the bare slabs gain in DFT. Band edges are those of the unstrained bulk crystals in HSE06, plus any spin–orbit shift from r²SCAN in VASP, lined up by the atoms' potentials in each slab's middle, and followed to the interface along any field there.", "check_against_measurements": {"summary": "The valence offsets were compared with published measurements on 103 pairs, whatever face was measured, and the conduction offsets on 40, many of them derived from measured gaps. They were 0.91 and 0.93 eV off (root mean square). Half of the valence offsets were within 0.38 eV, but 19 missed by over 1 eV, and the worst by 3.9 eV. Sorted afterwards, those with a face that is said to be made neutral by a partly filled plane, or with a warning of a field, did no better than predicting no change, and those with a gap of over 6 eV were about 1.2 eV off. The work and the dipole are unchecked. About a fifth of the library was added after this comparison: most of its magnets, ordered alloys and semimetals, every crystal of over 24 atoms, and those with Pr, Nd or a noble gas.", "properties": {"valence offset": {"bar": "missed, with a mean error in a change of 0.92 eV, against a bar of 0.35 and 1.76 for predicting no change", "least_change_taken_as_resolved": "0.95 eV"}, "conduction offset": {"bar": "missed, with a mean error in a change of 0.70 eV, against a bar of 0.35 and 1.42 for predicting no change", "least_change_taken_as_resolved": "0.95 eV"}}}, "known_limit": "Our DFT code often warns that a k-mesh, which is shifted off Γ, lacks the crystal's symmetry. For 107 bulk crystals with that warning, the HSE06 gaps were within 0.1 eV of VASP's. Its effect on the slabs is untested.", "warnings": ["Nothing tests how far the two crystals would react in time, or whether this interface could be grown. Other faces, endings or oxygen contents can give very different values."], "caution": "Some of these results are doubtful; see the notes after them.", "substrate": {"formula": "GeSe", "space_group": "Pnma", "lattice_lengths_A": [10.904, 3.785, 4.571], "face": "(001)", "cells_in_the_ending": 1, "outer_planes_before_relaxing": "Ge, Se₂ at 1.8 Å, Ge at 2.3 Å", "on_the_relaxed_bare_face": "each element's outermost atom lies at a depth of 0.0 Å for Ge and 1.3 Å for Se", "hse06_gap_eV": 1.33, "r2scan_rvv10_gap_without_spin_orbit_coupling_eV": 1.04, "spin_orbit_coupling_included": true, "bare_ionisation_energy_eV": 4.86, "bare_electron_affinity_eV": 3.53}, "film": {"formula": "ScNiSb", "space_group": "F-43m", "lattice_lengths_A": [6.066, 6.066, 6.066], "face": "(110)", "cells_in_the_ending": 1, "outer_planes_before_relaxing": "ScNiSb, ScNiSb at 2.1 Å", "on_the_relaxed_bare_face": "each element's outermost atom lies at a depth of 0.0 Å for Sb, 0.2 Å for Sc and 0.3 Å for Ni", "note": "The lattice lengths are the unstrained crystal's, and the bare levels the strained film's.", "hse06_gap_eV": 0.36, "r2scan_rvv10_gap_without_spin_orbit_coupling_eV": 0.35, "spin_orbit_coupling_included": true, "bare_ionisation_energy_eV": 4.09, "bare_electron_affinity_eV": 3.73}, "fit": "3 cells of ScNiSb(110) on 2 of GeSe(001), with [1-1-2] along [010], in 82.6 Å² and 179 atoms; the film is strained by +3.8% and +1.9% in the plane and −1.7% along its normal", "values": {"valence_offset_eV": 0.04, "conduction_offset_eV": -0.93, "work_of_separation_J_per_m2": 1.27, "shortest_distance_across_A": 2.37, "interface_dipole_eV": -0.73, "alignment": "between types I and II, as the two valence edges are nearly level"}, "standard_errors": {}, "definitions": {"valence_offset_eV": "The film's valence edge less the substrate's.", "conduction_offset_eV": "The film's conduction edge less the substrate's.", "work_of_separation_J_per_m2": "The energy to part the interface into two relaxed slabs, with the film still strained.", "shortest_distance_across_A": "The shortest distance between an atom of the substrate and one of the film.", "interface_dipole_eV": "How far joining raises the film's levels against the substrate's, from where a common vacuum level puts them."}, "search": ["the learned potential PET-MAD, with D3's dispersion, relaxed 32 placings, and has a work of separation of 1.02 J/m² for this one", "GeSe ends, before relaxing and in one cell of its face, in Ge, Se₂ at 1.8 Å, Ge at 2.3 Å", "ScNiSb ends, before relaxing and in one cell of its face, in ScNiSb, ScNiSb at 2.1 Å"], "other_endings": [], "bonding": "shortest distance across 2.37 Å (Ni–Ge, the film's atom first); contacts within 1.17 times their covalent radii and 0.7 Å of both atoms' shortest: Ni–Ge 3.6 per nm² at 2.37–2.39 Å, Ni–Se 2.4 per nm² at 2.43–2.44 Å, Sc–Ge 1.2 per nm² at 2.60 Å, Sc–Se 6.1 per nm² at 2.61–2.76 Å, Sb–Ge 3.6 per nm² at 2.87–2.96 Å", "structure": {"cell_A": [[7.571, 0.0, 0.0], [0.0, 10.904, 0.0], [0.0, 0.0, 60.48]], "symbols": "Ge Se Se Ge Ge Se Se Ge Ge Se Se Ge Ge Se Se Ge Ge Se Se Ge Ge Se Se Ge Ge Se Se Ge Ge Se Se Ge Ge Se Se Ge Ge Se Se Ge Ge Se Se Ge Ge Se Se Ge Ge Se Se Ge Ge Se Se Ge Ge Se Se Ge Ge Se Se Ge Ge Se Se Ge Ge Se Se Ge Ge Se Se Ge Ge Se Se Ge Sc Ni Sb Sc Ni Sb Sc Ni Sb Sc Ni Sb Sc Ni Sb Sc Ni Sb Sc Ni Sb Sc Ni Sb Sc Ni Sb Sc Ni Sb Sc Ni Sb Sc Ni Sb Sc Ni Sb Sc Ni Sb Sc Ni Sb Sc Ni Sb Sc Ni Sb Sc Ni Sb Sc Ni Sb Sc Ni Sb Sc Ni Sb Sc Ni Sb Sc Ni Sb Sc Ni Sb Sc Ni Sb Sc Ni Sb Sc Ni Sb Sc Ni Sb Sc Ni Sb Sc Ni Sb Sc Ni Sb Sc Ni Sb Sc Ni Sb", "substrate_atoms": 80, "positions_from_the_learned_potential_A": [[2.84, 0.51, 7.22], [0.95, 1.53, 8.58], [2.84, 9.2, 8.5], [0.94, 4.1, 9.04], [0.94, 9.58, 10.18], [2.84, 3.81, 10.71], [0.95, 7.09, 10.79], [2.84, 1.29, 11.36], [2.84, 6.82, 12.49], [0.95, 1.61, 13.05], [2.84, 9.29, 13.15], [0.95, 4.11, 13.63], [0.95, 9.56, 14.85], [2.84, 3.84, 15.33], [0.95, 7.06, 15.44], [2.84, 1.34, 15.92], [2.84, 6.8, 17.14], [0.95, 1.61, 17.62], [2.84, 9.29, 17.72], [0.95, 4.11, 18.2], [0.95, 9.56, 19.43], [2.84, 3.84, 19.91], [0.95, 7.06, 20.01], [2.84, 1.34, 20.49], [2.84, 6.8, 21.71], [0.95, 1.61, 22.19], [2.84, 9.29, 22.29], [0.95, 4.11, 22.77], [0.95, 9.56, 24.0], [2.84, 3.84, 24.48], [1.0, 7.07, 24.71], [2.82, 1.33, 24.99], [2.99, 6.83, 26.3], [0.9, 1.33, 26.69], [2.89, 9.31, 26.95], [0.8, 3.71, 27.39], [1.05, 9.14, 28.86], [2.6, 3.28, 29.16], [1.12, 6.65, 28.49], [1.99, 5.33, 30.34], [6.62, 0.51, 7.22], [4.73, 1.53, 8.58], [6.62, 9.2, 8.5], [4.73, 4.1, 9.04], [4.73, 9.58, 10.18], [6.62, 3.81, 10.71], [4.73, 7.09, 10.79], [6.62, 1.29, 11.36], [6.63, 6.82, 12.49], [4.73, 1.61, 13.05], [6.62, 9.29, 13.15], [4.73, 4.11, 13.63], [4.73, 9.56, 14.85], [6.62, 3.84, 15.33], [4.73, 7.06, 15.44], [6.62, 1.34, 15.92], [6.62, 6.8, 17.14], [4.73, 1.61, 17.62], [6.62, 9.29, 17.72], [4.73, 4.11, 18.2], [4.73, 9.56, 19.43], [6.62, 3.84, 19.91], [4.73, 7.06, 20.01], [6.62, 1.34, 20.49], [6.62, 6.8, 21.71], [4.73, 1.61, 22.19], [6.62, 9.29, 22.29], [4.73, 4.11, 22.77], [4.73, 9.56, 24.0], [6.62, 3.84, 24.48], [4.8, 7.1, 24.45], [6.58, 1.33, 24.98], [6.56, 6.73, 26.28], [4.69, 1.64, 26.71], [6.61, 9.15, 27.18], [4.64, 3.99, 27.71], [4.68, 10.08, 28.53], [6.62, 3.32, 29.24], [4.16, 8.38, 30.5], [6.58, 5.93, 30.06], [5.27, 10.33, 53.05], [2.72, 9.44, 52.98], [0.28, 8.46, 53.26], [1.53, 10.31, 51.07], [6.57, 9.4, 51.03], [4.08, 8.46, 51.04], [5.32, 10.3, 48.94], [2.8, 9.39, 48.94], [0.29, 8.47, 48.94], [1.54, 10.3, 46.85], [6.58, 9.39, 46.85], [6.6, 1.2, 46.85], [2.8, 6.67, 44.74], [2.8, 9.39, 44.74], [0.29, 8.47, 44.74], [1.54, 10.3, 42.64], [6.58, 9.39, 42.64], [6.6, 1.2, 42.63], [5.32, 10.3, 40.53], [2.8, 9.39, 40.53], [0.29, 8.47, 40.53], [1.54, 10.3, 38.42], [6.58, 9.39, 38.42], [6.6, 1.2, 38.42], [5.34, 10.33, 36.33], [2.79, 9.41, 36.36], [0.29, 8.48, 36.33], [1.53, 10.3, 34.2], [6.59, 9.39, 34.21], [6.63, 1.19, 34.15], [5.3, 10.22, 32.05], [2.8, 9.44, 32.22], [0.32, 8.43, 32.08], [0.23, 3.06, 53.05], [5.25, 2.17, 52.98], [2.8, 1.19, 53.26], [4.05, 3.04, 51.07], [1.53, 2.13, 51.03], [6.6, 1.19, 51.04], [0.27, 3.03, 48.94], [5.32, 2.12, 48.94], [2.81, 1.2, 48.94], [4.06, 3.03, 46.85], [1.54, 2.12, 46.85], [1.55, 4.83, 46.85], [5.32, 10.3, 44.74], [5.32, 2.12, 44.74], [2.81, 1.2, 44.74], [4.06, 3.03, 42.64], [1.54, 2.12, 42.64], [1.55, 4.83, 42.63], [0.27, 3.03, 40.53], [5.32, 2.12, 40.53], [2.81, 1.2, 40.53], [4.06, 3.03, 38.42], [1.54, 2.12, 38.42], [1.55, 4.83, 38.42], [0.27, 3.03, 36.3], [5.33, 2.1, 36.31], [2.79, 1.19, 36.33], [4.03, 2.98, 34.25], [1.51, 2.13, 34.2], [1.54, 4.81, 34.2], [0.24, 3.04, 31.9], [5.23, 2.16, 32.26], [2.81, 1.16, 32.07], [2.75, 6.7, 53.05], [0.2, 5.81, 52.98], [5.32, 4.83, 53.26], [6.58, 6.67, 51.07], [4.05, 5.76, 51.03], [1.56, 4.83, 51.04], [2.8, 6.67, 48.94], [0.27, 5.76, 48.94], [5.34, 4.83, 48.94], [6.58, 6.67, 46.85], [4.06, 5.76, 46.85], [4.08, 8.47, 46.85], [0.27, 3.03, 44.74], [0.27, 5.76, 44.74], [5.34, 4.83, 44.74], [6.58, 6.67, 42.64], [4.06, 5.76, 42.64], [4.08, 8.47, 42.63], [2.8, 6.67, 40.53], [0.27, 5.76, 40.53], [5.34, 4.83, 40.53], [6.58, 6.67, 38.42], [4.06, 5.76, 38.42], [4.08, 8.47, 38.42], [2.79, 6.66, 36.33], [0.27, 5.75, 36.32], [5.34, 4.83, 36.35], [6.6, 6.67, 34.22], [4.07, 5.77, 34.31], [4.1, 8.52, 34.31], [2.93, 6.81, 32.26], [0.28, 5.65, 32.05], [5.26, 4.75, 32.25]], "relaxed_positions_A": [[2.84, 0.51, 7.22], [0.95, 1.53, 8.58], [2.84, 9.2, 8.5], [0.94, 4.1, 9.04], [0.94, 9.58, 10.18], [2.84, 3.81, 10.71], [0.95, 7.09, 10.79], [2.84, 1.29, 11.36], [2.84, 6.82, 12.49], [0.95, 1.61, 13.05], [2.84, 9.29, 13.15], [0.95, 4.11, 13.63], [0.95, 9.56, 14.85], [2.84, 3.84, 15.33], [0.95, 7.06, 15.44], [2.84, 1.34, 15.92], [2.84, 6.8, 17.14], [0.95, 1.61, 17.62], [2.84, 9.29, 17.72], [0.95, 4.11, 18.2], [0.95, 9.56, 19.43], [2.84, 3.84, 19.91], [0.95, 7.06, 20.01], [2.84, 1.34, 20.49], [2.84, 6.8, 21.71], [0.95, 1.61, 22.19], [2.84, 9.29, 22.29], [0.95, 4.11, 22.77], [0.95, 9.56, 24.0], [2.84, 3.84, 24.48], [0.94, 7.02, 24.64], [2.83, 1.4, 25.12], [2.97, 6.75, 26.2], [0.78, 1.46, 26.79], [2.83, 9.28, 26.7], [-0.13, 3.14, 28.33], [1.03, 9.04, 28.52], [2.05, 3.17, 29.58], [0.96, 6.46, 28.27], [1.92, 5.47, 30.27], [6.62, 0.51, 7.22], [4.73, 1.53, 8.58], [6.62, 9.2, 8.5], [4.73, 4.1, 9.04], [4.73, 9.58, 10.18], [6.62, 3.81, 10.71], [4.73, 7.09, 10.79], [6.62, 1.29, 11.36], [6.63, 6.82, 12.49], [4.73, 1.61, 13.05], [6.62, 9.29, 13.15], [4.73, 4.11, 13.63], [4.73, 9.56, 14.85], [6.62, 3.84, 15.33], [4.73, 7.06, 15.44], [6.62, 1.34, 15.92], [6.62, 6.8, 17.14], [4.73, 1.61, 17.62], [6.62, 9.29, 17.72], [4.73, 4.11, 18.2], [4.73, 9.56, 19.43], [6.62, 3.84, 19.91], [4.73, 7.06, 20.01], [6.62, 1.34, 20.49], [6.62, 6.8, 21.71], [4.73, 1.61, 22.19], [6.62, 9.29, 22.29], [4.73, 4.11, 22.77], [4.73, 9.56, 24.0], [6.62, 3.84, 24.48], [4.73, 7.08, 24.32], [6.53, 1.32, 25.01], [6.45, 6.71, 26.17], [4.72, 1.71, 26.75], [6.61, 9.21, 26.86], [4.95, 3.12, 29.97], [4.67, 10.3, 28.14], [6.84, 1.19, 30.38], [4.26, 8.46, 30.51], [6.71, 6.68, 30.26], [5.4, 10.4, 53.06], [2.84, 9.5, 52.99], [0.4, 8.53, 53.27], [1.65, 10.37, 51.08], [6.7, 9.46, 51.04], [4.2, 8.53, 51.05], [5.44, 10.37, 48.95], [2.92, 9.46, 48.95], [0.41, 8.53, 48.95], [1.66, 10.37, 46.86], [6.71, 9.46, 46.86], [6.72, 1.26, 46.86], [2.92, 6.73, 44.75], [2.92, 9.46, 44.75], [0.41, 8.53, 44.75], [1.66, 10.37, 42.64], [6.71, 9.46, 42.64], [6.72, 1.26, 42.64], [5.44, 10.37, 40.54], [2.92, 9.46, 40.54], [0.41, 8.53, 40.53], [1.66, 10.37, 38.43], [6.71, 9.46, 38.43], [6.72, 1.26, 38.43], [5.45, 10.39, 36.33], [2.92, 9.46, 36.35], [0.41, 8.53, 36.34], [1.61, 10.37, 34.25], [6.69, 9.45, 34.23], [6.72, 1.26, 34.19], [5.52, 10.26, 31.94], [2.92, 9.5, 32.25], [0.47, 8.52, 32.14], [0.35, 3.13, 53.06], [5.37, 2.23, 52.99], [2.92, 1.26, 53.27], [4.17, 3.1, 51.08], [1.65, 2.19, 51.04], [6.73, 1.26, 51.05], [0.39, 3.1, 48.95], [5.44, 2.19, 48.95], [2.93, 1.26, 48.95], [4.18, 3.1, 46.86], [1.66, 2.19, 46.86], [1.67, 4.9, 46.86], [5.44, 10.37, 44.75], [5.44, 2.19, 44.75], [2.94, 1.26, 44.75], [4.18, 3.1, 42.64], [1.66, 2.19, 42.64], [1.67, 4.9, 42.64], [0.4, 3.1, 40.54], [5.44, 2.19, 40.54], [2.94, 1.26, 40.53], [4.18, 3.1, 38.43], [1.66, 2.19, 38.43], [1.67, 4.9, 38.43], [0.4, 3.1, 36.3], [5.45, 2.18, 36.32], [2.93, 1.26, 36.33], [4.16, 3.08, 34.24], [1.67, 2.19, 34.17], [1.67, 4.89, 34.18], [0.54, 3.06, 31.88], [5.42, 2.18, 32.1], [3.05, 1.13, 32.22], [2.87, 6.76, 53.06], [0.32, 5.87, 52.99], [5.45, 4.89, 53.27], [6.7, 6.74, 51.08], [4.17, 5.83, 51.04], [1.68, 4.89, 51.05], [2.92, 6.73, 48.95], [0.39, 5.82, 48.95], [5.46, 4.9, 48.95], [6.7, 6.73, 46.86], [4.18, 5.82, 46.86], [4.2, 8.53, 46.86], [0.4, 3.1, 44.75], [0.4, 5.82, 44.75], [5.46, 4.9, 44.75], [6.7, 6.73, 42.64], [4.18, 5.82, 42.64], [4.2, 8.53, 42.64], [2.92, 6.73, 40.54], [0.4, 5.82, 40.54], [5.46, 4.9, 40.53], [6.7, 6.73, 38.43], [4.18, 5.82, 38.43], [4.2, 8.53, 38.43], [2.91, 6.72, 36.31], [0.4, 5.81, 36.32], [5.46, 4.89, 36.34], [6.71, 6.75, 34.23], [4.2, 5.81, 34.26], [4.22, 8.57, 34.28], [3.06, 6.84, 32.16], [0.41, 5.81, 32.09], [5.54, 4.81, 32.22]], "largest_force_eV_per_A": 0.06}, "notes_on_the_results": {"warnings": ["In the slab of ScNiSb, the elements' potentials have shifted from the bulk's by amounts that differ by 0.29 eV, and their mean places its edges.", "The joined cell has rearranged, moving an atom of Se in GeSe by 3.0 Å, and another search could end elsewhere.", "The calculated cell of GeSe differs in shape from its measured one by over 5%, so the fit and the strains may not be the real crystal's."]}, "run_times": ["structure search with the learned potential PET-MAD and D3 (179 atoms): 553 s on 16 vCPUs (AMD EPYC).", "r²SCAN+rVV10 potentials and edges of a bulk crystal in our DFT code, 2 runs (3 to 8 atoms): 5 to 7 s each on 16 vCPUs (AMD EPYC).", "HSE06 band edges of a bulk crystal in our DFT code, 2 runs (3 to 8 atoms): 10 to 17 s each on 16 vCPUs (AMD EPYC).", "r²SCAN+rVV10 relaxation of a slab in our DFT code, 4 runs (80 to 179 atoms): 123 to 3,640 s each on 16 vCPUs (AMD EPYC, Intel Xeon).", "r²SCAN+rVV10 single point of a slab in our DFT code, 3 runs (80 to 179 atoms): 76 to 775 s each on 16 vCPUs (AMD EPYC, Intel Xeon)."]}